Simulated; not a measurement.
{"formula": "Cs2MgMnBr6", "space_group": "R-3m", "property": "relaxed structure and formation energy", "method": {"name": "r²SCAN+U+rVV10 (U = 1.7 eV on Mn)", "program": "dft", "known_error": "On oxides and halides with a U in our tests, it missed measured formation enthalpies by 0.03 eV per atom and volumes by 2% on average. Its competing phases and elements may have used any of our builds. Put on one zero, their energies agreed within 0.13 meV per atom in nine of ten, but about one magnetic run in fifty ended in another state."}, "notes": ["A learned potential took the relaxation's first steps, and DFT finished it. No distortion of lower symmetry was looked for, except any that an order of spins or orbitals brings, so the crystal may be unstable against one.", "The hull is built from a list of measured and predicted phases of these elements, in the same method. Most of those were relaxed by a learned potential and then loosely by DFT, which in a few left the potential's cell as it was.", "The energies of the metals with a U, and of O₂, F₂ and Cl₂, each have a shift that is fitted to measured formation enthalpies.", "A label such as Cs1 counts that element's sites, in the structure's order.", "The formation energy is relative to bcc Cs, hcp Mg, Mn's fitted energy and solid Br₂.", "Our list of phases has no other structure of this formula, so none was compared.", "Its gap is called direct or indirect in the zone of the magnetic cell, which is twice as large as the crystal's primitive cell and folds its bands.", "In our tests on five chlorides and bromides, the gap in r²SCAN with a U was up to 1.5 eV too narrow.", "r²SCAN+U+rVV10 can choose the wrong magnetic order, or give one to a crystal that really has none."], "structure": {"cell": {"a": 7.584, "c": 37.869}, "sites": [["Cs", "6c", 0, 0, 0.1255], ["Cs", "6c", 0, 0, 0.2916], ["Mg", "6c", 0, 0, 0.4139], ["Mn", "3a", 0, 0, 0], ["Mn", "3b", 0, 0, 0.5], ["Br", "18h", 0.162, 0.838, 0.4569], ["Br", "18h", 0.1663, 0.8337, 0.041]], "relaxed_in": "r²SCAN+U+rVV10 (U = 1.7 eV on Mn)", "before_relaxation": {"source": "a calculated one from the Alexandria database", "space_group": "R-3m", "cell": {"a": 7.762, "c": 38.508}, "sites": [["Cs", "6c", 0, 0, 0.1245], ["Cs", "6c", 0, 0, 0.2919], ["Mg", "6c", 0, 0, 0.4138], ["Mn", "3a", 0, 0, 0], ["Mn", "3b", 0, 0, 0.5], ["Br", "18h", 0.158, 0.842, 0.4569], ["Br", "18h", 0.1654, 0.8346, 0.0406]]}}, "values": {"formation_energy_eV_per_atom": -1.762, "energy_above_hull_meV_per_atom": 13, "band_gap_eV": 3.66, "gap_is_direct": true, "least_direct_gap_eV": 3.66, "density_g_per_cm3": 4.35, "volume_Å3_per_atom": 31.44, "magnetic_order": "antiferromagnetic", "kind_of_order_is_decided_in_this_method": true, "net_moment_μB_per_formula_unit": 0.0, "dimensions_of_bonding": 3, "is_polar": false, "nearest_neighbours_Å": {"Mg–Br": 2.66, "Mn–Br": 2.68, "Cs–Br": 3.79}, "neighbours": {"Cs1": "12 Br (6 at 3.79, 3 at 3.87 and 3 at 3.91 Å) [CsBr₁₂ anticuboctahedron]", "Cs2": "12 Br (6 at 3.79, 3 at 3.82 and 3 at 3.83 Å) [CsBr₁₂ cuboctahedron]", "Mg": "6 Br (3 at 2.66 and 3 at 2.68 Å) [MgBr₆ octahedron]", "Mn1 and Mn2": "6 Br at 2.68 Å [MnBr₆ octahedron, angles 87 to 93°]", "Br1 and Br2": "1 Mg at 2.66 to 2.68 Å, 1 Mn at 2.68 Å and 4 Cs at 3.79 to 3.91 Å"}, "shortest_distances_of_other_pairs_Å": {"Mg–Mn": 3.26}, "lowest_mixture_of_other_formulas": [{"formula": "CsMgBr3", "space_group": "P6_3/mmc", "share_of_atoms": 0.5, "formation_energy_eV_per_atom": -1.908, "structure_is_from": "the Materials Project"}, {"formula": "CsMnBr3", "space_group": "P6_3/mmc", "share_of_atoms": 0.5, "formation_energy_eV_per_atom": -1.643, "structure_is_from": "the Materials Project"}], "energy_above_that_mixture_meV_per_atom": 13}, "notes_on_the_results": {"notes": ["Through its 6 Br, Mg shares a face with 1 Mn, and corners with 3 Mn. Through its 6 Br, Mn1 shares corners with 6 Mg. Through its 6 Br, Mn2 shares faces with 2 Mg. That count leaves out Cs.", "The spins lie 7.6 Å or more apart and hardly couple, so they would be paramagnetic at all but the lowest temperatures.", "Occupations of the d shells' natural orbitals, out of 1 for each spin, with U = 1.7 eV on Mn: Mn1, majority 1.00 × 3, 0.99 × 2 and minority 0.09 × 2, 0.03 × 3; Mn2, majority 1.00 × 5 and minority 0.10 × 2, 0.03 × 3."]}, "run_times": {"relaxation_and_ground_state": ["The learned potential PET-OMat, first guess at the structure, which DFT may not use (20 atoms): 7 s on 4 vCPUs (Intel Xeon).", "r²SCAN+U+rVV10 single point, 9 runs (spin-polarised): from 8 s (20 atoms, 32 k-points, light settings) to 31 s (40 atoms, 16 k-points, light settings) on 16 vCPUs, summing to 2.6 min.", "r²SCAN+U+rVV10 single point, 2 runs (20 atoms, 16 k-points, spin-polarised, light settings): 22 to 26 s each on 4 vCPUs (Intel Xeon).", "r²SCAN+U+rVV10 relaxation (20 atoms, 25 k-points, spin-polarised, 5 steps): 8 s on 16 vCPUs (AMD EPYC).", "r²SCAN+U+rVV10 single point with band energies, 2 runs (40 atoms, 32 k-points, spin-polarised): 63 s (bands at 34 k-points) and 76 s (bands at 10 k-points) on 16 vCPUs.", "Together these used 84 vCPU-minutes."]}}